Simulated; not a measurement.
{"formula": "K(H2S)(SH)", "space_group": "Cmc2_1", "property": "Bader charges", "method": {"name": "r²SCAN+rVV10, with Bader's analysis of the density", "program": "our DFT code", "known_error": "In our tests on over 100 crystals, our DFT code's and VASP's mean charges of an element differed by 0.01 e in the median, and by about 0.3 e at most, in perchlorates, where our DFT code's match a calculation with all the electrons."}, "notes": ["Sites are numbered by element in the order of the structure's list, and are given only where an element's atoms differ by 0.05 e or more.", "A Bader charge is not an oxidation state: in a salt it's usually smaller, and in an alloy it also counts how the atoms share the space.", "Our own script averages the atoms' charges, and gives any maximum of the density on a bond between two like atoms of a non-metal or metalloid to those atoms.", "The remaining notes are on the crystal's structure and ground state.", "The gap in r²SCAN+rVV10 is typically 20 to 30% too narrow, by our tests."], "caution": "The crystal's structure or ground state is in some doubt; see the notes after the results.", "structure": {"cell": {"a": 5.821, "b": 12.143, "c": 5.707}, "sites": [["K", "4a", 0, 0.2361, 0], ["H", "4a", 0, 0.4681, 0.3401], ["H", "8b", 0.1699, 0.0143, 0.5262], ["S", "4a", 0, 0.0911, 0.5086], ["S", "4a", 0, 0.3808, 0.4875]], "relaxed_in": "r²SCAN+rVV10", "starting_structure": "a calculated one, made by putting other elements into a structure from the Materials Project or the Crystallography Open Database and relaxing it with the learned potential PET-OMat"}, "values": {"mean_charges_e": {"K": 0.84, "H": 0.04, "S": -0.48}, "charges_of_unlike_sites_e": {"H1": -0.02, "H2": 0.07, "S1": -0.23, "S2": -0.73}, "mean_basin_volumes_Å3": {"K": 21.7, "H": 5.8, "S": 30.9}}, "ground_state": {"method": "r²SCAN+rVV10", "program": "our DFT code", "energy_above_hull_meV_per_atom": 28, "magnetic_order": "none"}, "notes_on_the_results": {"notes": ["The remaining notes are on the crystal's structure and ground state.", "The crystal's relaxation moved far from the starting structure."]}, "run_times": {"this_property": ["Our DFT code, r²SCAN+rVV10 single point with Bader charges (12 atoms, 200 k-points): 31 s on 4 vCPUs (Intel Xeon)."]}}